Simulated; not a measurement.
{"formula": "TaCl4", "space_group": "C2/m", "property": "relaxed structure and formation energy", "method": {"name": "r²SCAN+rVV10", "program": "dft", "known_error": "On crystals of molecules or chains in our tests, it missed measured formation enthalpies by 0.07 eV per atom and volumes by 3% on average. Its competing phases and elements may have used any of our builds. Put on one zero, their energies agreed within 0.13 meV per atom in nine of ten, but about one magnetic run in fifty ended in another state."}, "notes": ["A learned potential took the relaxation's first steps, and DFT finished it. No distortion of lower symmetry was looked for, except any that an order of spins or orbitals brings, so the crystal may be unstable against one.", "The values with spin–orbit coupling rest on a further run, with no atom moved. All the others leave it out.", "The hull is built from a list of measured and predicted phases of these elements, in the same method. Most of those were relaxed by a learned potential and then loosely by DFT, which in a few left the potential's cell as it was.", "In our tests the cohesive energies of 22 transition metals missed by 0.4 eV per atom on average, and a compound carries its elements' errors in proportion.", "A label such as Cl1 counts that element's sites, in the structure's order.", "The formation energy is relative to bcc Ta and Cl₂ molecules.", "The gap of a halide in r²SCAN+rVV10 is typically 25 to 35% too narrow, by our tests."], "caution": "Some of these results are doubtful; see the notes after them.", "values": {"formation_energy_eV_per_atom": -1.629, "energy_above_hull_meV_per_atom": 8, "cohesive_energy_eV_per_atom": 4.35, "band_gap_eV": 1.38, "gap_is_direct": false, "least_direct_gap_eV": 1.41, "density_g_per_cm3": 4.43, "volume_Å3_per_atom": 24.2, "magnetic_order": "none", "formation_energy_with_spin_orbit_eV_per_atom": -1.626, "band_gap_with_spin_orbit_eV": 1.36, "least_direct_gap_with_spin_orbit_eV": 1.39, "dimensions_of_bonding": 1, "is_polar": false, "nearest_neighbours_Å": {"Ta–Cl": 2.3}, "neighbours": {"Ta": "6 Cl (2 at 2.30, 2 at 2.42 and 2 at 2.52 Å) and 1 Ta at 2.95 Å [TaCl₆ octahedron, angles 82 to 105°]", "Cl1": "2 Ta at 2.42 Å (75° apart)", "Cl2": "2 Ta at 2.52 Å (98° apart)", "Cl3": "1 Ta at 2.30 Å"}, "lowest_mixture_of_other_formulas": [{"formula": "TaCl5", "space_group": "C2/m", "share_of_atoms": 0.72, "formation_energy_eV_per_atom": -1.654, "structure_is_from": "the Materials Project"}, {"formula": "Ta2Cl5", "space_group": "Ia-3d", "share_of_atoms": 0.28, "formation_energy_eV_per_atom": -1.591, "structure_is_from": "the Materials Project"}], "energy_above_that_mixture_meV_per_atom": 8}, "measured": ["Measured at an unlisted temperature: a = 11.898 Å, b = 6.775 Å, c = 8.145 Å and β = 131.53° (Zeitschrift für Kristallographie 211, 818, 1996; COD 8103875). The relaxed volume is 1.5% smaller. In the measured cell, the relaxed fractional coordinates put every atom within 0.08 Å of its measured place.", "Measured: density 4.35 g/cm³ (monoclinic).", "Measured: formation enthalpy -705 kJ/mol (monoclinic, 298 K).", "Measured: volume 24.57 Å³/atom (diffraction)."], "structure": {"cell": {"a": 11.755, "b": 6.752, "c": 8.177, "beta": 131.78}, "sites": [["Ta", "4g", 0, 0.2185, 0], ["Cl", "4i", 0.2172, 0, 0.1814], ["Cl", "4i", 0.3116, 0, 0.8423], ["Cl", "8j", 0.0299, 0.2446, 0.3078]], "relaxed_in": "r²SCAN+rVV10", "before_relaxation": {"source": "a measured one from the Crystallography Open Database", "space_group": "C2/m", "cell": {"a": 11.898, "b": 6.775, "c": 8.145, "beta": 131.53}, "sites": [["Ta", "4g", 0, 0.2203, 0], ["Cl", "4i", 0.2129, 0, 0.1855], ["Cl", "4i", 0.3129, 0, 0.8363], ["Cl", "8j", 0.023, 0.2438, 0.3017]]}}, "notes_on_the_results": {"notes": ["Through its 6 Cl, Ta shares edges with 2 Ta.", "The strongest bonds, judged by their lengths, form chains, and the shortest contact between those is Cl–Cl at 3.53 Å.", "Learned potentials relaxed some other structures of this formula and put them higher, and DFT didn't calculate them, so one may still be lower.", "No moments survive from a start with parallel spins.", "The band gap is indirect, from a point near k = (0.56, 0.22, −0.72) to Γ. The least direct gap lies at Γ. Here k is in the reciprocal axes of the conventional cell."]}, "run_times": {"relaxation_and_ground_state": ["r²SCAN+rVV10 single point, 2 runs (10 atoms): 7 s (3×3×3 k-mesh) and 11 s (45 k-points, spin-polarised) on 4 vCPUs (AMD EPYC).", "r²SCAN+rVV10 relaxation, 2 runs (10 atoms): 8 s (180 k-points, 2 steps) and 11 s (45 k-points, 8 steps) on 16 vCPUs (AMD EPYC).", "r²SCAN+rVV10 single point with band energies (10 atoms, 45 k-points, bands at 69 k-points): 7 s on 16 vCPUs (AMD EPYC).", "r²SCAN+rVV10 single point with band energies (10 atoms, 45 k-points, bands at 21 k-points): 10 s on 4 vCPUs (AMD EPYC).", "r²SCAN+rVV10+SOC single point with band energies (10 atoms, 3×3×3 k-mesh, bands at 12 k-points): 9 s on 16 vCPUs (AMD EPYC).", "Together these used 11 vCPU-minutes."]}}